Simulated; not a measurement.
{"formula": "SrPt3As", "space_group": "I4mm", "property": "relaxed structure and formation energy", "method": {"name": "r²SCAN", "program": "our DFT code", "known_error": "On compounds other than oxides and halides in our tests, it missed measured formation enthalpies by 0.06 eV per atom and volumes by 1.6% on average. Its competing phases and elements may have used any of our builds. Put on one zero, their energies agreed within 0.13 meV per atom in nine of ten, but about one magnetic run in fifty ended in another state."}, "notes": ["A learned potential took the relaxation's first steps, and DFT finished it. No distortion of lower symmetry was looked for, except any that an order of spins or orbitals brings, so the crystal may be unstable against one.", "The values with spin–orbit coupling rest on a further run, with no atom moved. All the others leave it out. In our tests on six compounds, our DFT code and VASP differed by 0.01 eV per atom on average in the coupling's effect on the formation energy.", "The hull is built from a list of measured and predicted phases of these elements, in the same method. Most of those were relaxed by a learned potential and then loosely by DFT, which in a few left the potential's cell as it was.", "In our tests the cohesive energies of 22 transition metals missed by 0.4 eV per atom on average, and a compound carries its elements' errors in proportion.", "The states at the Fermi level are averaged over about 0.1 eV.", "A label such as Pt1 counts that element's sites, in the structure's order.", "The formation energy is relative to fcc Sr (ferromagnetic in r²SCAN, unlike the real metal; the moments lower that metal by about 8 meV per Sr atom), fcc Pt and black As (not its usual form).", "Our list of phases has no other structure of this formula, so none was compared."], "structure": {"cell": {"a": 4.161, "c": 11.121}, "sites": [["Sr", "2a", 0, 0, 0], ["Pt", "2a", 0, 0, 0.4161], ["Pt", "4b", 0, 0.5, 0.2502], ["As", "2a", 0, 0, 0.629]], "relaxed_in": "r²SCAN", "before_relaxation": {"source": "a calculated one from the Alexandria database", "space_group": "I4mm", "cell": {"a": 4.194, "c": 11.224}, "sites": [["Sr", "2a", 0, 0, 0], ["Pt", "2a", 0, 0, 0.4161], ["Pt", "4b", 0, 0.5, 0.2512], ["As", "2a", 0, 0, 0.6292]]}}, "values": {"formation_energy_eV_per_atom": -0.755, "energy_above_hull_meV_per_atom": 55, "cohesive_energy_eV_per_atom": 5.1, "band_gap_eV": 0.0, "states_at_fermi_level_per_eV_per_atom": 0.69, "unenhanced_sommerfeld_coefficient_mJ_per_K2_per_mol_of_atoms": 1.63, "density_g_per_cm3": 12.9, "volume_Å3_per_atom": 19.26, "magnetic_order": "none", "formation_energy_with_spin_orbit_eV_per_atom": -0.723, "band_gap_with_spin_orbit_eV": 0.0, "states_at_fermi_level_with_spin_orbit_per_eV_per_atom": 0.62, "dimensions_of_bonding": 3, "is_polar": true, "nearest_neighbours_Å": {"Pt–As": 2.37, "Sr–Pt": 3.09}, "neighbours": {"Sr": "12 Pt (4 at 3.09 and 8 at 3.47 Å) and 4 As at 3.27 Å", "Pt1": "1 As at 2.37 Å, 4 Pt at 2.78 Å and 4 Sr at 3.09 Å", "Pt2": "2 As at 2.48 Å (114° apart), 6 Pt (2 at 2.78 and 4 at 2.94 Å) and 4 Sr at 3.47 Å", "As": "5 Pt (1 at 2.37 and 4 at 2.48 Å) and 4 Sr at 3.27 Å"}, "lowest_mixture_of_other_formulas": [{"formula": "Sr2Pt8As", "space_group": "Amm2", "share_of_atoms": 0.667, "formation_energy_eV_per_atom": -0.712, "structure_is_by_analogy": true}, {"formula": "SrPtAs", "space_group": "I4_1md", "share_of_atoms": 0.2, "formation_energy_eV_per_atom": -1.164, "structure_is_from": "Alexandria"}, {"formula": "SrPt4As6", "space_group": "C2/c", "share_of_atoms": 0.133, "formation_energy_eV_per_atom": -0.769, "structure_is_from": "the Materials Project"}], "energy_above_that_mixture_meV_per_atom": 55}, "notes_on_the_results": {"notes": ["Through its 4 As, Sr shares edges with 4 Sr, and corners with 4 Sr (Sr–As–Sr 128°). That count leaves out Pt.", "The relaxed crystal is itself among the listed phases, one from Alexandria.", "No lower state came from starting with parallel spins."]}, "run_times": {"relaxation_and_ground_state": ["The learned potential PET-MAD, first guess at the structure, which DFT may not use (5 atoms): 14 s on 4 vCPUs (Intel Xeon).", "Our DFT code, r²SCAN single point, 5 runs (5 atoms): from 10 s (400 k-points, light settings) to 15 s (864 k-points) on 4 vCPUs, summing to 62 s.", "Our DFT code, r²SCAN relaxation, 2 runs (5 atoms): 22 s (400 k-points, 5 steps) and 25 s (864 k-points, 4 steps) on 4 vCPUs (Intel Xeon).", "Our DFT code, r²SCAN single point with band energies (5 atoms, 512 k-points, bands at 187 k-points): 35 s on 4 vCPUs (Intel Xeon).", "Our DFT code, r²SCAN single point with density of states (5 atoms, 243 k-points, 1,944-point k-mesh for the density of states): 30 s on 4 vCPUs (Intel Xeon).", "Our DFT code, r²SCAN+SOC single point with density of states (5 atoms, 243 k-points, 1,944-point k-mesh for the density of states): 16 s on 16 vCPUs (AMD EPYC).", "Together these used 17 vCPU-minutes."]}}